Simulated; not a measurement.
{"formula": "InS", "space_group": "R3m", "property": "phonon spectrum", "method": {"name": "harmonic phonons by finite displacements in r²SCAN+rVV10", "program": "The DFT code for the forces and phonopy 4.13 for the interpolation, with our own scripts for the force constants and sums", "known_error": "In our tests of r²SCAN on insulators without moments, the highest optical frequency at Γ, without any longitudinal shift, was typically 1.3% from the measured one (91 crystals) and the entropy at 298 K 1.2% (62), with nine in ten within about 6 and 4%, but one soft polar mode was 30% too low."}, "notes": ["The force constants are from frozen waves at 8 distinct wavevectors, on a superlattice that is at least 15 Å across.", "The LO–TO splitting is from Born charges and ε∞ found by perturbation theory with r²SCAN.", "The optical frequencies at Γ are without the shift of the longitudinal modes.", "The sums over the modes are given whether or not the crystal survives to each temperature, and leave out anharmonicity and thermal expansion.", "An instability between the calculated wavevectors could be missed, as could a weak one to a uniform strain.", "The Debye temperature is that of a Debye spectrum with the same mean frequency, and can lie far from the usual one, which rests on the sound waves.", "The dispersion's lines are in the reciprocal axes of the conventional cell, and run from Γ up to the wave that doubles the primitive cell. A point with * is interpolated, which is least sure for the lowest branches, and can make a real mode imaginary. At ζ = 0 the longitudinal modes have their shift for that direction.", "Wavevectors q are in the reciprocal axes of the conventional cell."], "caution": "The crystal's structure or ground state is in some doubt; see the notes after the results.", "structure": {"cell": {"a": 3.803, "c": 22.282}, "sites": [["In", "3a", 0, 0, 0], ["In", "3a", 0, 0, 0.172], ["S", "3a", 0, 0, 0.3967], ["S", "3a", 0, 0, 0.598]], "relaxed_in": "r²SCAN+rVV10", "starting_structure": "a calculated one from the Alexandria database"}, "values": {"has_imaginary_modes": false, "highest_frequency_cm-1": 279, "optical_frequencies_at_gamma_cm-1": [46, 46, 56, 156, 156, 195, 195, 211, 267], "highest_longitudinal_frequency_at_gamma_cm-1": 278, "frequencies_at_zone_boundary_cm-1": {"q = (0, 1/2, 1)": [22, 43, 58, 82, 83, 135, 168, 171, 220, 232, 267, 278], "q = (1/2, 0, 1/2)": [28, 45, 51, 81, 82, 147, 148, 184, 225, 230, 256, 278], "q = (0, 0, 3/2)": [29, 29, 46, 46, 75, 99, 153, 153, 196, 196, 267, 279]}, "dispersion_cm-1": {"(ζ, 0, 0)": {"ζ = 0": [0, 0, 0, 46, 54, 56, 156, 176, 195, 211, 267, 270], "ζ = 3/8*": [27, 42, 57, 78, 84, 136, 156, 192, 224, 230, 252, 278], "ζ = 3/4": [36, 40, 48, 68, 75, 112, 151, 184, 206, 215, 261, 270], "ζ = 9/8*": [34, 36, 52, 53, 68, 89, 158, 182, 199, 213, 256, 268], "ζ = 3/2": [22, 43, 58, 82, 83, 135, 168, 171, 220, 232, 267, 278]}, "(ζ, ζ, 0)": {"ζ = 0": [0, 0, 0, 46, 54, 56, 156, 176, 195, 211, 267, 270], "ζ = 1/6*": [24, 42, 55, 78, 87, 113, 171, 193, 208, 238, 250, 270], "ζ = 1/4": [23, 47, 58, 81, 105, 132, 176, 203, 214, 242, 256, 269], "ζ = 1/3*": [21, 48, 59, 82, 120, 128, 164, 198, 220, 253, 262, 269], "ζ = 1/2": [22, 43, 58, 82, 83, 135, 168, 171, 220, 232, 267, 278]}, "(0, 0, ζ)": {"ζ = 0": [0, 0, 0, 46, 46, 127, 156, 156, 195, 195, 264, 278], "ζ = 3/8*": [10, 10, 24, 46, 46, 124, 156, 156, 195, 195, 264, 278], "ζ = 3/4*": [20, 20, 46, 46, 46, 117, 155, 155, 195, 195, 265, 278], "ζ = 9/8*": [26, 26, 46, 46, 65, 106, 154, 154, 196, 196, 266, 279], "ζ = 3/2": [29, 29, 46, 46, 75, 99, 153, 153, 196, 196, 267, 279]}}, "density_of_states": {"bin_width_cm-1": 20, "percent_of_modes": [0, 10, 15, 5, 10, 3, 5, 3, 8, 7, 7, 7, 7, 12]}, "mean_frequency_cm-1": 144, "mean_frequency_by_element_cm-1": {"In": 82, "S": 206}, "debye_temperature_of_the_mean_frequency_K": 276, "widest_gap_cm-1": 0, "zero_point_energy_meV_per_atom": 26.8, "vibrational_free_energy_meV_per_atom": {"50 K": 25, "100 K": 18, "200 K": -8, "298 K": -45, "600 K": -201, "1000 K": -469}, "vibrational_entropy_J_per_K_mol_atoms": {"50 K": 8.1, "100 K": 17.6, "200 K": 31.5, "298 K": 40.7, "600 K": 57.6, "1000 K": 70.3}, "isochoric_heat_capacity_J_per_K_mol_atoms": {"50 K": 10.2, "100 K": 17.2, "200 K": 22.3, "298 K": 23.7, "600 K": 24.6, "1000 K": 24.8}, "isochoric_specific_heat_at_298_K_J_per_g_K": 0.322, "mean_on_site_force_constant_N_per_m": {"In": 67, "S": 87}, "rms_displacement_along_one_axis_at_298_K_Å": {"In": 0.171, "S": 0.112}, "rms_displacement_along_one_axis_at_0_K_Å": {"In": 0.052, "S": 0.055}, "rms_displacement_by_axis_at_298_K_Å": {"In": {"c": 0.217, "perpendicular to c": 0.143}, "S": {"c": 0.125, "perpendicular to c": 0.105}}}, "measured": ["Measured on InS (Pnnm): heat capacity 48.1 J/(mol K) (298 K).", "Measured on InS (Pnnm): heat capacity 49.5 J/(mol K), or 24.8 J/(K·mol of atoms).", "Measured on InS (Pnnm): highest zone-centre phonon 317.6 cm⁻¹ (single crystal, 300 K, Raman scattering).", "Measured on InS (Pnnm): standard entropy 67 J/(mol K) (298.15 K)."], "ground_state": {"method": "r²SCAN+rVV10", "program": "dft", "energy_above_hull_meV_per_atom": 87, "magnetic_order": "none"}, "notes_on_the_results": {"notes": ["The zone's boundary is listed only where a wave doubles the cell. The softest mode there has 99% of its kinetic energy on In, and moves the atoms mostly along c. In moves furthest.", "The spectrum has no gap wider than 6 cm⁻¹.", "The remaining notes are on the crystal's structure and ground state.", "The crystal lies 87 meV per atom above another structure of this formula, a measured one (COD 1540925) in space group Pnnm.", "At its size, the gap in r²SCAN+rVV10 is typically 20 to 40% too narrow, by our tests, and can be under half the real one."]}, "run_times": {"this_property": ["r²SCAN+rVV10 single point, 2 runs (4 atoms): 13 s (800 k-points) and 15 s (784 k-points) on 4 vCPUs (Intel Xeon).", "r²SCAN+rVV10 single point, 100 runs: from 6 s (4 atoms, 800 k-points) to 2.1 min (32 atoms, 90 k-points) on 16 vCPUs, summing to 36 min.", "r²SCAN DFPT permittivity and Born charges with their ground state (4 atoms, 256 k-points, 864-point k-mesh for the density and further k-points of its own for the field's response): 74 s on 4 vCPUs (Intel Xeon).", "phonopy, phonon spectrum and thermal properties from given force constants, 2 runs (4 atoms): 2 s each on 4 vCPUs (AMD EPYC).", "phonopy, phonon density of states from given force constants (4 atoms): 2 s on 4 vCPUs (AMD EPYC).", "phonopy, phonon dispersion from given force constants (4 atoms): 2 s on 4 vCPUs (AMD EPYC).", "Together these used 9.8 vCPU-hours."]}}